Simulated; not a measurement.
{"formula": "Na2Li(NH2)3", "space_group": "P4_2/m", "property": "point defect", "of": {"defect": "Mg on Na's site", "site": ["Na", "2f", 0.5, 0.5, 0.25]}, "method": {"name": "r²SCAN supercell at one k-point, searched from several starting structures in PBEsol, corrected for its size, and set against HSE06's band edges", "program": "VASP 6.6.1, with our DFT code for the band edges and the permittivity, and pydefect 0.10.1 for the correction"}, "notes": ["Charges from +1 to −1 were calculated, in a supercell of 96 atoms whose images lie 8.8 Å apart. There, at one mean-value k-point, away from Γ, VASP relaxed twelve defect structures with PBEsol, and then, with r²SCAN, the best at each charge that the defect held. A relaxation stops, often at its first step in the second functional, once it is predicted to gain under 4 meV more in the first or 8 meV in the second, and that gain is counted. One that runs out of steps may have up to 50 meV left. The size correction (after Kumagai and Oba) uses a static permittivity of 14.7 to 16.1 by axis. Of three sites it is on the one that is lowest at a charge of +1, by 0.28 and 0.46 eV in PBEsol. Its other charges were started only there, and on another site its levels may differ.", "The remaining notes are on the crystal's structure and ground state.", "The gap in r²SCAN is typically 20 to 30% too narrow, by our tests."], "caution": "Some of these results are doubtful; see the notes after them.", "structure": {"cell": {"a": 6.2, "c": 10.866}, "sites": [["Na", "2a", 0, 0, 0], ["Na", "2f", 0.5, 0.5, 0.25], ["Na", "4i", 0, 0.5, 0.1425], ["Li", "4j", 0.3578, 0.3473, 0], ["N", "4j", 0.2742, 0.6607, 0], ["N", "8k", 0.2015, 0.7236, 0.3389], ["H", "8k", 0.0557, 0.6554, 0.3586], ["H", "8k", 0.1652, 0.1627, 0.2266], ["H", "8k", 0.2432, 0.3082, 0.4263]], "relaxed_in": "r²SCAN", "starting_structure": "a calculated one from the Materials Project"}, "values": {"host_band_gap_eV": 3.99, "stable_charges": [1, 0], "transition_levels": [{"charges": "+1/0", "above_valence_band_eV": 3.96, "below_conduction_band_eV": 0.03, "kind": "shallow donor"}], "formation_energy_with_fermi_level_at_valence_band_top_eV": {"+1": -2.68, "0": 1.28}, "formation_energy_with_fermi_level_in_mid_gap_eV": -0.69, "growth_for_these_energies": {"chemical_potentials_from_elements_at_0_K_eV": {"Mg": -1.09, "Na": -0.19}, "in_equilibrium_with": ["solid NaH from the Materials Project", "solid LiNH₂ from the Materials Project", "solid Mg(NH₂)₂", "solid Li₂MgN₂H₂ from the Materials Project"]}}, "ground_state": {"method": "r²SCAN", "program": "our DFT code", "energy_above_hull_meV_per_atom": 0, "magnetic_order": "none"}, "notes_on_the_results": {"notes": ["Aligned by the mean electrostatic potential, HSE06's valence-band top lies 0.65 eV below r²SCAN's, and its conduction-band bottom 0.21 eV above r²SCAN's, whose gap is 3.13 eV with the supercell's settings. Unless it is said below, a deep level stays put while those edges move, so its depth changes by that edge's shift.", "The level (+1/0) is shallow: no deeper state of its electron was found by a search that began in PBEsol, and a hydrogen-like model with a calculated band mass of 0.47 free-electron masses binds it by roughly 0.026 eV.", "At a charge of +1, it has 4 N at 2.10 to 2.13 Å, 8 H at 2.67 to 2.87 Å and 4 Li at 3.04 Å, where Na had 4 N at 2.51 Å, 8 H at 2.76 to 2.96 Å and 4 Li at 3.01 Å.", "By these energies the crystal can't form from H₂ and N₂ at 1000 K and 1 bar (−0.71 eV for H and −1.03 eV for N), so the growth that needs the least of those gases is taken, whether or not it is the best.", "At a charge of −1 the extra electrons spread widely from each of the search's usual starting structures that settled in PBEsol, whose conduction band lies too low. So four distorted starting structures were relaxed again at a k-point where that band lies 0.78 eV higher. None gave a settled structure with those electrons localised in the gap. A DX centre isn't ruled out.", "With the Fermi level less than 2.68 eV above the valence-band top its energy is below zero, so it would form until it had pushed the Fermi level back.", "Only the nearest neighbours are listed, so longer bonds may be left out. HSE06 often makes so wide a gap too narrow, by a few tenths of an eV or, in the widest, by over 2 eV, so levels may lie further from one edge or both than is given, and one just inside the true gap may be missed. The edges' error also passes into the formation energies of charged states, and of those with a shallow or localised carrier."], "on_the_method": {"known_error": "Twenty donors' levels were 0.15 eV from measured ones on average, but the seven deeper than 0.1 eV were 0.4 off and the worst 1.4; formation energies were 0.5 eV off for Schottky and Frenkel pairs, nearly all in halides, and a like calculation of neutral oxygen vacancies was 0.8 eV off."}}, "run_times": {"this_property": ["Our DFT code, r²SCAN single point (48 atoms, 36 k-points): 14 s on 4 vCPUs (Intel Xeon).", "Our DFT code, HSE06 single point with band energies (48 atoms, 18 k-points, bands at 1 k-point): 89 s on 16 vCPUs (Intel Xeon).", "Our DFT code, r²SCAN single point with band energies (48 atoms, 75 k-points, bands at 4 k-points): 7 s on 16 vCPUs (Intel Xeon).", "Our DFT code, r²SCAN DFPT Γ-point phonons, permittivity and Born charges with their ground state (48 atoms, 36 k-points, further k-points of its own for the field's response): 76 s on 16 vCPUs (AMD EPYC).", "pydefect, finite-size charge corrections, 11 runs: 2 s each on 4 vCPUs, summing to 22 s.", "Its runs, timed or not, include those on the perfect crystal, and any on an element, but not those behind its hull of competing phases."]}}